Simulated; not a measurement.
{"title": "CF₄ breaking its C–F bond, on bare Ti(0001)", "sort": "an etchant's dissociation", "process": "chemical etching, by neutral molecules or atoms in a vacuum, with no ions, light or solvent", "equation": "the surface + CF₄(g) → CF₃ (on 3 Ti) + F (on 3 Ti)", "notation": "A star marks an atom that is bound to the rest of the solid, a dot a dangling bond, and (g) one molecule or atom in the gas.", "surface": "bare Ti(0001).", "molecules": ["CF₄, carbon tetrafluoride"], "series": [{"series": "A molecule breaks one of its bonds on a bare surface (the surface: bare Ti(0001))", "what_changes": "the etchant", "here": "CF₄"}, {"series": "A molecule breaks one of its bonds on a bare surface (the etchant: CF₄)", "what_changes": "the surface and its site", "here": "bare Ti(0001)"}], "method": {"slab": "The slab was cut from the bulk crystal, with 4 atomic layers. The lowest 2 are held at the bulk's places. For this record DFT relaxed all but the 32 held atoms of the slab's 64 (Ti₆₄), in a periodic cell of 11.71 by 11.71 Å at 120° (1.19 nm²) that is 27.5 Å high.", "dft": "Plane-wave PAW DFT, with a cutoff of 570 eV (around which the plane waves fade out), a 3×3 mesh of k-points centred on Γ, Gaussian smearing of 0.2 eV and a dipole correction. Each gas is one molecule in a box, at the same cutoff. Structures were converged on r²SCAN+rVV10's own forces, to 0.03 eV/Å unless a doubt says otherwise, by our optimiser, in which a learned potential only chooses the next point. Each energy is then a single point with a search for lower electronic states, magnetic ones included. That search keeps the metal's magnetic order.", "search": "Paths were searched with the potential PET-MAD (PET-MAD-S 1.6, learned from r²SCAN without spin), with D3(BJ) added. From 2 choices of reacting atoms it relaxed 124 poses with the bonds half made, tried to climb from 21 of them to saddles, and drove the bonds from 10 other starts, and found 29 paths, repeats included. The choices were of these sorts: with only F drawn to Ti; with F drawn to Ti and C to Ti. 6 of the lowest paths were then tried in DFT. The record gives one that runs downhill from the gas if there is one, and otherwise the lowest, preferring those without side reactions. Each saddle has a negative curvature in DFT, and was followed down on both sides. A lower path, or another reaction altogether, may exist. Any barrier between the gas and the path's start wasn't searched for in DFT. Beside those counts, a second search from 33 new starts, with another learned potential, offered DFT one further path. The lowest product was sought from poses of the whole gas, and then by 396 relaxations in another learned potential, with the fragments set down at random sites or as in like cases' products. DFT relaxed 4 of the forms that those searches gave. The times that are listed leave out those searches' runs on the potentials.", "zero_point_terms": "They are harmonic, from the vibrations of 6 atoms at and around the reacting bonds, with all the others held.", "warnings": "The optimiser's points go through the program's interface for dynamics, which can warn of a trajectory's energy whenever the search jumps to an unrelated structure. A real change of electronic state at a given structure shows against its single point, and is then listed as a doubt."}, "known_errors": ["This sort of step hasn't been checked against measurements. Where 17 saddles from the same search were set against experiments, mostly for small molecules on silicon and metals, r²SCAN+rVV10's energy from the gas was off by 0.38 eV on average (70% of their mean size), and too low in 16. In a related check of 14 measured bonds of H, O, Cl and I atoms to metals, r²SCAN+rVV10 overbound by a mean 12% (28% in the four with a halogen), where RPBE erred by 5%.", "In a random 44 steps with a whole barrier, a harder search from another seed moved that by a mean 0.04 eV (3%), and lowered no highest saddle by over 0.05 eV, but in two it found only a barrier 0.3 or 0.5 eV (5 or 48%) higher. Of eight with a partial or stray path, it lowered one by 1.05 eV (75% of those barriers' mean). Of 11 with no barrier, it gave a saddle in one. ", "Energies are electronic ones, extrapolated to no smearing, with no zero-point, thermal or entropy terms and no spin–orbit coupling. They hold for this slab and coverage, and the slab's size wasn't varied for this case."], "doubts": ["Some of these results are doubtful; see the notes after them."], "reacting_bonds": {"mechanism_searched": "One C–F bond parts. The halves were drawn towards open atoms of the surface, but are free to end anywhere, or to part further.", "site_and_mechanism": "with only F drawn to Ti", "bonds_to_break": ["F66–C65"], "pairs_that_the_search_drew_together": ["Ti49–F66"]}, "outcome": "One saddle was found on the path. The lowest product found with no other bond of the gas parted is another form of CF₃ (on 3 Ti) + F (on 3 Ti).", "values": [{"quantity": "barrier", "definition": "The energy of the saddle less that of the adsorbed complex. The path itself starts 0.07 eV above the latter, and no barrier between those two was calculated.", "eV": {"r²SCAN+rVV10": 0.82, "rev-vdW-DF2": 0.58, "RPBE": 0.94}, "agreement": "The slab's 2 methods with dispersion span 0.24 eV, or 29% of r²SCAN+rVV10's value.", "zero_point_term_to_add_eV": {"r²SCAN+rVV10": -0.06}}, {"quantity": "saddle's energy from the gas", "definition": "The energy of the saddle less that of the reactants apart. It's negative where the saddle lies below the gas's level.", "eV": {"r²SCAN+rVV10": 0.66, "rev-vdW-DF2": 0.47, "RPBE": 1.03}, "zero_point_term_to_add_eV": {"r²SCAN+rVV10": -0.06}}, {"quantity": "reverse barrier", "definition": "The energy of the saddle less that of the path's end.", "eV": {"r²SCAN+rVV10": 4.19, "rev-vdW-DF2": 4.01, "RPBE": 3.53}, "agreement": "The slab's 2 methods with dispersion span 0.18 eV, or 4% of r²SCAN+rVV10's value.", "zero_point_term_to_add_eV": {"r²SCAN+rVV10": 0.03}}, {"quantity": "largest rise", "definition": "Each method's own largest rise from one state to a later one, between the reactants and the products, among the states that it calculated. In r²SCAN+rVV10 it's from the adsorbed complex to the saddle.", "eV": {"r²SCAN+rVV10": 0.82, "rev-vdW-DF2": 0.58, "RPBE": 1.03}, "agreement": "The slab's 2 methods with dispersion span 0.24 eV, or 29% of r²SCAN+rVV10's value.", "zero_point_term_to_add_eV": {"r²SCAN+rVV10": -0.06}}, {"quantity": "adsorption energy", "definition": "The energy of the adsorbed complex less that of the reactants apart. It's negative where the gas binds, before it reacts. Only places near the reacting sites were searched.", "eV": {"r²SCAN+rVV10": -0.16, "rev-vdW-DF2": -0.11, "RPBE": 0.09}, "zero_point_term_to_add_eV": {"r²SCAN+rVV10": 0.01}}, {"quantity": "reaction energy", "definition": "The energy of the path's end less that of the reactants apart. It's negative where the step releases energy. The product is the minimum in which this path ends, and may not be the lowest.", "eV": {"r²SCAN+rVV10": -3.53, "rev-vdW-DF2": -3.55, "RPBE": -2.5}, "zero_point_term_to_add_eV": {"r²SCAN+rVV10": -0.09}}, {"quantity": "reaction energy to the lowest product found", "definition": "The energy of the same bond's splitting, to the lowest product of a separate search over sites and conformers, which a learned potential proposed and DFT relaxed. No path to that product was calculated. This case's series take this value. In it C65 is bonded to F69, F68, F67, Ti53, Ti54 and Ti58; F66 is bonded to Ti49, Ti61 and Ti64.", "eV": {"r²SCAN+rVV10": -3.8, "rev-vdW-DF2": -3.88, "RPBE": -2.82}}], "rate_constants": {"about": "log₁₀ of rates in s⁻¹ over one saddle at one site, by harmonic transition-state theory. Each takes its method's energies, and r²SCAN+rVV10's quantum vibrations of the atoms that the zero-point terms cover, with those under 50 cm⁻¹ raised to that. The spread is that of the methods with dispersion. It isn't the whole error, since tunnelling, other paths, anharmonic motion and the other atoms' entropy are left out. None is given where a barrier is too low for the theory, or from a molecule that the method binds by under 3kT. They haven't been checked against measurements, and aren't rates of growth or etching.", "tables": [{"of": "From the gas over the saddle. It's for a free site and an ideal gas at 1 Torr, and holds while adsorbed molecules mostly desorb again. None is given where they would mostly fill the site.", "rates": [{"celsius": 25, "log10_per_second": {"r²SCAN+rVV10": -8.1, "rev-vdW-DF2": -4.9, "RPBE": -14.4}, "spread_in_decades": 3.2}, {"celsius": 250, "log10_per_second": {"r²SCAN+rVV10": -3.1, "rev-vdW-DF2": -1.3, "RPBE": -6.7}, "spread_in_decades": 1.8}, {"celsius": 600, "log10_per_second": {"r²SCAN+rVV10": -0.2, "rev-vdW-DF2": 0.8, "RPBE": -2.4}, "spread_in_decades": 1.0}]}, {"of": "From the adsorbed complex over the saddle. The molecule can desorb instead, so this doesn't rank gases by how readily they react.", "rates": [{"celsius": 25, "log10_per_second": {"r²SCAN+rVV10": -0.4, "rev-vdW-DF2": 3.5, "RPBE": null}, "spread_in_decades": 3.9}, {"celsius": 250, "log10_per_second": {"r²SCAN+rVV10": 5.2, "rev-vdW-DF2": null, "RPBE": null}}]}, {"of": "Backwards from the path's end over the saddle.", "rates": [{"celsius": 25, "log10_per_second": {"r²SCAN+rVV10": -57.6, "rev-vdW-DF2": -54.7, "RPBE": -46.5}, "spread_in_decades": 2.9}, {"celsius": 250, "log10_per_second": {"r²SCAN+rVV10": -26.8, "rev-vdW-DF2": -25.2, "RPBE": -20.5}, "spread_in_decades": 1.6}, {"celsius": 600, "log10_per_second": {"r²SCAN+rVV10": -10.5, "rev-vdW-DF2": -9.5, "RPBE": -6.7}, "spread_in_decades": 1.0}]}]}, "notes": ["rev-vdW-DF2's values are less sure, since the program warned of the surface before the step, the saddle, the path's end and the adsorbed complex (unconfirmed state, changed order).", "In rev-vdW-DF2 the atoms' moments differ much from r²SCAN+rVV10's in the surface before the step, the saddle, the path's end and the adsorbed complex.", "In RPBE the atoms' moments differ much from r²SCAN+rVV10's in the surface before the step, the saddle, the path's end and the adsorbed complex."], "states": {"about": "All of these are r²SCAN+rVV10's, unless a key names another method. An atom's number is its place in the cell, and a bonded neighbour is any atom within about 1.3 times the sum of the covalent radii, which at a saddle can be a mere contact. Energies count from the surface before the step, with any arriving gas far away. An imaginary wavenumber is from DFT's curvature along a direction that the optimiser's model gave, so its size is a lower limit. Stiff vibrations are the harmonic ones above 1300 cm⁻¹, of the atoms around the reacting bonds alone. Bader's charges are left out where their basins were doubtful, and on a slab with covalent bonds between like atoms, where their signs can mislead. Löwdin's are on another scale, and are too positive by the electrons that their orbitals miss, as their mean shows. Atoms' moments are Hirshfeld's. Where a molecule has no bound empty level, its LUMO is a state of its box. A d band's centre is taken from 10 eV below the Fermi level to 5 eV above. The dipole is the whole cell's, and is positive where its positive end is on top.", "in_order": [{"state": "the surface before the step", "is": "a minimum", "bonded_neighbours_Å": {"Ti49": "9 Ti at 2.77 to 2.93"}, "loewdin_charges_e": {"Ti49": 0.2, "mean of all atoms": 0.18}, "moments_muB": {"cell": 0.58, "Ti49": -1.5}, "work_function_eV": 4.06, "d_band_centres_from_the_fermi_level_eV": {"Ti49": 1.01}, "cell's_moment_by_method_muB": {"r²SCAN+rVV10": 0.6, "rev-vdW-DF2": 13.9, "RPBE": 1.9}, "dipole_e_Å": 0.01}, {"state": "the arriving gas", "is": "a molecule of CF₄", "lengths_Å": {"F66–C65": 1.32}, "bonded_neighbours_Å": {"C65": "F67 1.32, F66 1.32, F69 1.32, F68 1.32", "F66": "C65 1.32"}, "bader_charges_e": {"C65": 2.66, "F66": -0.66}, "loewdin_charges_e": {"C65": 1.2, "F66": -0.23, "mean of all atoms": 0.06}, "homo_lumo_gap_eV": {"r²SCAN+rVV10": 10.81}}, {"state": "the adsorbed complex", "is": "a minimum off the path, the lowest that was found with the gas whole, which may lie at another site", "energy_eV": -0.16, "lengths_Å": {"F66–C65": 1.33, "F66–Ti50": 3.54, "F69–Ti55": 3.56}, "bonded_neighbours_Å": {"Ti50": "9 Ti at 2.77 to 2.93", "Ti55": "9 Ti at 2.77 to 2.93", "C65": "F68 1.32, F67 1.33, F69 1.33, F66 1.33", "F66": "C65 1.33", "F69": "C65 1.33"}, "loewdin_charges_e": {"Ti50": 0.2, "Ti55": 0.2, "C65": 1.18, "F66": -0.23, "F69": -0.23, "mean of all atoms": 0.17}, "moments_muB": {"cell": 0.58, "Ti50": -1.46, "Ti55": -1.46, "C65": -0.01, "F66": -0.02, "F69": -0.02}, "work_function_eV": 3.95, "dipole_e_Å": 0.08}, {"state": "the path's start", "is": "a minimum", "energy_eV": -0.09, "lengths_Å": {"F66–C65": 1.33, "Ti49–F66": 3.67}}, {"state": "the saddle", "is": "a saddle", "energy_eV": 0.66, "lengths_Å": {"F66–C65": 1.66, "Ti49–F66": 2.4}, "imaginary_wavenumber_per_cm": 666, "stiff_vibrations_per_cm": [1338, 1339], "bonded_neighbours_Å": {"Ti49": "F66 2.40, 9 Ti at 2.79 to 2.99", "C65": "F69 1.30, F67 1.30, F68 1.30, F66 1.66", "F66": "C65 1.66, Ti49 2.40, Ti53 2.40, Ti54 2.43"}, "loewdin_charges_e": {"Ti49": 0.25, "C65": 1.08, "F66": -0.4, "mean of all atoms": 0.17}, "moments_muB": {"cell": 0.96, "Ti49": -1.34, "C65": -0.15, "F66": -0.12}, "work_function_eV": 3.45, "dipole_e_Å": 0.41, "other_bonds_since_the_reactants": "Ti53–F66 and Ti54–F66 formed"}, {"state": "the path's end", "is": "a minimum", "energy_eV": -3.53, "lengths_Å": {"F66–C65": 2.8, "Ti49–F66": 2.07}, "bonded_neighbours_Å": {"Ti49": "F66 2.07, 9 Ti at 2.77 to 3.02", "C65": "F69 1.33, F68 1.43, F67 1.45, Ti53 2.34, Ti56 2.48", "F66": "Ti49 2.07, Ti54 2.10, Ti53 2.14"}, "loewdin_charges_e": {"Ti49": 0.34, "C65": 0.42, "F66": -0.51, "mean of all atoms": 0.16}, "moments_muB": {"cell": 2.59, "Ti49": -1.1, "C65": -0.05, "F66": -0.07}, "work_function_eV": 4.14, "dipole_e_Å": -0.04, "other_bonds_since_the_reactants": "Ti52–F67, Ti53–C65, Ti53–F66, Ti54–F66, Ti56–C65 and Ti56–F68 formed"}]}, "structures": {"about": "Positions in Å of the reacting groups and the atoms that hold them, with the vacuum along +z. The minima and saddles are r²SCAN+rVV10's. The slab is periodic in its plane, so two bonded atoms may be printed a cell apart.", "the path's start": "Ti49 1.46 0.84 12.97; Ti52 2.93 -1.69 12.97; Ti53 4.39 0.84 12.97; Ti54 2.93 3.38 12.97; Ti56 5.85 -1.69 12.97; C65 2.76 1.13 17.70; F66 2.83 1.10 16.37; F67 1.55 0.78 18.08; F68 3.65 0.30 18.20; F69 3.02 2.36 18.11", "the saddle": "Ti49 1.44 0.83 13.01; Ti52 2.93 -1.71 12.93; Ti53 4.42 0.83 13.01; Ti54 2.93 3.41 13.00; Ti56 5.86 -1.69 12.97; C65 2.93 1.62 16.35; F66 2.93 1.67 14.69; F67 1.76 1.17 16.68; F68 3.89 0.81 16.67; F69 3.14 2.84 16.73", "the path's end": "Ti49 1.47 0.91 12.98; Ti52 2.84 -1.79 13.05; Ti53 4.49 0.82 13.05; Ti54 2.97 3.30 13.05; Ti56 5.87 -1.61 13.12; C65 4.59 -0.54 14.96; F66 2.92 1.60 14.28; F67 3.30 -1.18 15.17; F68 5.46 -1.62 15.31; F69 4.69 0.29 15.99"}, "notes_on_the_results": {"doubts": ["This slab's lowest state is magnetic in r²SCAN+rVV10, and more weakly so in RPBE, which wasn't checked against a measurement.", "The program warned of the lowest product in rev-vdW-DF2 (unconfirmed state)."]}, "run_times": ["search for the step's paths with the learned potential PET-MAD and D3(BJ) (69 atoms): 1,496 s on 16 vCPUs (Intel Xeon).", "starts for a second search with the learned potential PET-MAD and D3(BJ) (69 atoms): 141 s on 8 vCPUs (Intel Xeon).", "searches for saddles and their ends with a learned potential, and not DFT (69 atoms): 123 s on one shared H100.", "single points on a second search's paths with the learned potential PET-MAD and D3(BJ) (69 atoms): 35 s on 4 vCPUs (AMD EPYC).", "r²SCAN+rVV10 relaxation, with the learned potential PET-MAD choosing the steps, 7 runs (64 to 69 atoms): 450 to 1,949 s each on 32 vCPUs (AMD EPYC, AMD EPYC 9755, Intel Xeon, Intel Xeon 6975P-C).", "r²SCAN+rVV10 single point, with a search for lower electronic states, 10 runs (64 to 69 atoms): 329 to 910 s each on 32 vCPUs (AMD EPYC 9755, Intel Xeon, Intel Xeon 6975P-C).", "r²SCAN+rVV10 relaxation of a molecule in the DFT code, with the learned potential PET-MAD choosing the steps (5 atoms): 15 s on 8 vCPUs (AMD EPYC).", "r²SCAN+rVV10 single point of a molecule in the DFT code, with a search for lower electronic states (5 atoms): 16 s on 8 vCPUs (AMD EPYC).", "r²SCAN+rVV10 search for saddles and their ends in the DFT code, with the learned potential PET-MAD choosing the steps (69 atoms): 18,619 s on 32 vCPUs (Intel Xeon).", "rev-vdW-DF2 single point, with a search for lower electronic states, 2 runs (64 to 69 atoms): 716 to 1,108 s each on 32 vCPUs (AMD EPYC, Intel Xeon 6975P-C).", "RPBE single point, with a search for lower electronic states, 2 runs (64 to 69 atoms): 390 to 495 s each on 32 vCPUs (Intel Xeon, Intel Xeon 6975P-C).", "rev-vdW-DF2 single point of a molecule in the DFT code, with a search for lower electronic states (5 atoms): 10 s on 8 vCPUs (AMD EPYC).", "RPBE single point of a molecule in the DFT code, with a search for lower electronic states (5 atoms): 5 s on 8 vCPUs (AMD EPYC).", "rev-vdW-DF2 single points on 3 structures in the DFT code, with a search for lower electronic states (69 atoms): 4,075 s on 32 vCPUs (Intel Xeon).", "RPBE single points on 3 structures in the DFT code, with a search for lower electronic states (69 atoms): 1,188 s on 32 vCPUs (Intel Xeon).", "r²SCAN+rVV10 force constants by finite differences in the DFT code, 4 runs (64 to 69 atoms): 599 to 5,185 s each on 32 vCPUs (AMD EPYC, Intel Xeon).", "r²SCAN+rVV10 force constants by finite differences in the DFT code (5 atoms): 65 s on 8 vCPUs (AMD EPYC)."]}